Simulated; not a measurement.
{"formula": "SnS2", "space_group": "P-3m1", "property": "point defect", "of": {"defect": "F on S's site"}, "method": {"name": "HSE06 supercell at one k-point, with the atoms relaxed from where r²SCAN+rVV10 left them after a search in PBEsol, and corrected for its size, with r²SCAN+rVV10's changes of energy in a larger supercell of 108 atoms", "program": "VASP 6.6.1, with our DFT code for the band gap and the permittivities, and pydefect 0.10.1 for the correction", "known_error": "Twenty donors' levels were 0.13 eV from measured ones on average, but the eight deeper than 0.1 eV were 0.3 off and the worst 1.2; those tests had no larger supercell and no relaxation in the hybrid."}, "notes": ["Charges from +1 to −1 were calculated, in a supercell of 54 atoms whose images lie 11.0 Å apart. There, at one mean-value k-point, away from Γ, VASP relaxed nine defect structures with PBEsol, and then, with r²SCAN+rVV10, the best at each charge that the defect held. A relaxation stops, often at its first step in the second functional, once it is predicted to gain under 4 meV more in the first or 8 meV in the second, and that gain is counted. One that runs out of steps may have up to 50 meV left. The size correction (after Kumagai and Oba) uses a static permittivity of 5.6 to 17.0 by axis.", "Only the nearest neighbours are listed, so longer bonds may be left out.", "The remaining notes are on the crystal's structure and ground state.", "The gap in r²SCAN+rVV10 is typically 20 to 30% too narrow, by our tests."], "caution": "Some of these results are doubtful; see the notes after them.", "values": {"host_band_gap_eV": 2.4, "stable_charges": null, "transition_levels": [{"charges": "+1/-1", "above_valence_band_eV": null, "below_conduction_band_eV": null}]}, "structure": {"cell": {"a": 3.661, "c": 5.965}, "sites": [["Sn", "1a", 0, 0, 0], ["S", "2d", "1/3", "2/3", 0.2455]], "relaxed_in": "r²SCAN+rVV10", "starting_structure": "a calculated one from the Materials Project"}, "ground_state": {"method": "r²SCAN+rVV10", "program": "our DFT code", "energy_above_hull_meV_per_atom": 0, "magnetic_order": "none"}, "notes_on_the_results": {"notes": ["VASP then relaxed the perfect cell and four of the defect's structures in HSE06, on the same lattice but without dispersion forces. The perfect cell's atoms moved by up to 0.02 Å, which gained 0.11 eV, and the defect's structures were given the same moves beforehand. The valence-band top is the perfect cell's highest level, moved by r²SCAN's step from its k-point to the true top. The gap of 2.40 eV is HSE06's by our DFT code on r²SCAN's structure, plus the 0.08 eV by which relaxing widened it at the cell's k-point. These values leave out spin–orbit coupling, which hardly changes the ground state's gap.", "With r²SCAN+rVV10, VASP also relaxed the states that are stable or nearly so in a larger supercell, of 108 atoms whose images lie 14.0 Å apart, and corrected them likewise. That changed their energies by −0.05 eV at +1, +0.15 eV at 0 and +0.03 eV at −1. HSE06 wasn't run in that cell, and its energies at those charges are given the same changes. A still larger cell might move a level by up to as much again, either way.", "As the Fermi level rises through the gap, the defect's charge seems to go from +1 to −1. (+1/−1) isn't settled: at a charge of 0, the study in r²SCAN, with self-interaction taken out, traps its electron, and the hybrid binds it less than that study does, and by under 0.6 eV if at all, starting from a structure from that study. Whatever that state's energy, the charges +1 and −1 cross 2.19 eV above the valence-band top and 0.21 eV below the conduction-band bottom, so the donor level is at least that deep. The charge of −1 may not be stable at all, since the state at a charge of 0 may lie lower.", "Counting from the valence-band top, the study from r²SCAN+rVV10's energies, in HSE06's gap of 2.32 eV on r²SCAN's structure, has (+1/0) at 1.99 eV; (0/−1) unsettled at 2.31 eV. That study's energy at a charge of 0 isn't plain r²SCAN's, whose self-interaction tends to spread a carrier. The trapped electron's energy is taken from its orbital, as calculated in the same structure without that carrier. Not all of that study's levels are settled.", "At a charge of +1, it has 3 Sn at 2.34 to 2.44 Å, where S had 3 Sn at 2.56 Å, and lies 0.6 Å off the site. At a charge of −1, it has 3 Sn at 2.22 to 2.69 Å, where S had 3 Sn at 2.56 Å, and lies 0.7 Å off the site.", "The defect's own relaxation in HSE06 gained 0.01 eV at +1 and 0.03 eV at −1. With self-interaction taken out, the study in r²SCAN traps an electron 0.33 eV from the conduction-band bottom, at a charge of 0. Methods can differ by half an eV or more on such a carrier, even on one structure.", "These further numbers aren't settled. A state at a charge of 0 isn't counted, since a carrier is bound less than in r²SCAN with its self-interaction taken out. If it is counted, then by HSE06's own states, at +1, 0 and −1, the metastable (+1/0) lies 0.13 eV below the conduction-band bottom."]}, "run_times": {"this_property": ["Our DFT code, r²SCAN single point, 2 runs (3 atoms): 4 s (196 k-points) and 5 s (700 k-points) on 4 vCPUs (AMD EPYC).", "Our DFT code, r²SCAN single point with band energies, 4 runs (3 atoms): from 3 s (196 k-points, bands at 32 k-points) to 4 s (288 k-points, bands at 4 k-points) on 4 vCPUs (AMD EPYC), summing to 15 s.", "Our DFT code, HSE06 single point with band energies (3 atoms, 196 k-points, bands at 6 k-points): 25 s on 16 vCPUs (AMD EPYC).", "Our DFT code, r²SCAN DFPT Γ-point phonons, permittivity and Born charges with their ground state (3 atoms, 243 k-points, 243-point k-mesh for the density and further k-points of its own for the field's response): 14 s on 4 vCPUs (AMD EPYC).", "pydefect, finite-size charge corrections, 17 runs: 2 to 4 s each on 4 vCPUs, summing to 45 s.", "Its runs, timed or not, include those on the perfect crystal, and the semilocal search for the defect's structures."]}}